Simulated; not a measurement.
{"series": "Ions by the loss of NH2 from Hf(NH2)ₙ(NMe2), in the gas", "what_changes": "the number of NH2 ligands, n", "about": "These values are gathered from the members' own records, and the series may have further members that aren't given here. A pair of members is compared in the methods that have both. The methods disagree on it if two put it in opposite orders, each by more than any stated margin, and it's otherwise too close to tell if one is within that margin. Signs are counted likewise. A percentage is null where the mean size is within the margin. Agreement between methods doesn't show that they're right.", "quantities": [{"quantity": "the threshold at 0 K of dissociative attachment, with the electron on what is lost, in eV", "methods_and_checks": ["A threshold is the least energy that an electron has to bring for the parts at rest, with no barrier or resonance calculated, and a negative one means that the step gives out energy. Single points in PySCF, in a triple-zeta basis with diffuse functions (quadruple zeta for CCSD(T)), on ωB97X-D3(BJ) structures, with a shared spin–orbit shift and, unless the value is vertical, zero-point energy. A member may never have been made. Each ion has the lowest form that any start reached. Other isomers weren't searched for, and may lie lower. Thresholds of attachment aren't checked against measurements."], "members": [{"member": "e⁻ + Hf(NH2)(NMe2) → Hf(NMe2) + NH2⁻", "ωB97M-V": 3.74, "PBE0-D3(BJ)": 3.79, "r²SCAN-D4": 3.64, "B2GP-PLYP-D3(BJ)": 3.82, "CCSD(T)": 3.75}, {"member": "e⁻ + Hf(NH2)2(NMe2) → Hf(NH2)(NMe2) + NH2⁻", "ωB97M-V": 3.58, "PBE0-D3(BJ)": 3.82, "r²SCAN-D4": 4.08, "B2GP-PLYP-D3(BJ)": 3.63, "CCSD(T)": 3.44}, {"member": "e⁻ + Hf(NH2)3(NMe2) → Hf(NH2)2(NMe2) + NH2⁻", "ωB97M-V": 3.95, "PBE0-D3(BJ)": 3.86, "r²SCAN-D4": 3.81, "B2GP-PLYP-D3(BJ)": 3.93, "CCSD(T)": 3.82}], "agreement": {"margin": 0.05, "all methods": {"on_each_member's_sign": {"agree": 3, "disagree": 0}, "on_each_pair's_order": {"agree": 1, "disagree": 2}}, "PBE0-D3(BJ) against ωB97M-V": {"on_each_member's_sign": {"agree": 3, "disagree": 0}, "on_each_pair's_order": {"agree": 1, "disagree": 0, "too_close_to_tell": 2}, "mean_difference": 0.0667, "mean_absolute_difference_as_percent_of_the_mean_size": 3.4, "mean_absolute_difference_in_changes_between_members_as_percent_of_their_mean_size": 89.2}, "r²SCAN-D4 against ωB97M-V": {"on_each_member's_sign": {"agree": 3, "disagree": 0}, "on_each_pair's_order": {"agree": 1, "disagree": 2}, "mean_difference": 0.0867, "mean_absolute_difference_as_percent_of_the_mean_size": 6.6, "mean_absolute_difference_in_changes_between_members_as_percent_of_their_mean_size": 173.0}, "B2GP-PLYP-D3(BJ) against ωB97M-V": {"on_each_member's_sign": {"agree": 3, "disagree": 0}, "on_each_pair's_order": {"agree": 3, "disagree": 0}, "mean_difference": 0.0367, "mean_absolute_difference_as_percent_of_the_mean_size": 1.3, "mean_absolute_difference_in_changes_between_members_as_percent_of_their_mean_size": 27.0}, "CCSD(T) against ωB97M-V": {"on_each_member's_sign": {"agree": 3, "disagree": 0}, "on_each_pair's_order": {"agree": 3, "disagree": 0}, "mean_difference": -0.0867, "mean_absolute_difference_as_percent_of_the_mean_size": 2.5, "mean_absolute_difference_in_changes_between_members_as_percent_of_their_mean_size": 40.5}}}, {"quantity": "the threshold at 0 K of dissociative ionisation, in eV", "methods_and_checks": ["A threshold is the least energy that an electron has to bring for the parts at rest, with no barrier or resonance calculated, and a negative one means that the step gives out energy. Single points in PySCF, in a triple-zeta basis with diffuse functions (quadruple zeta for CCSD(T)), on ωB97X-D3(BJ) structures, with a shared spin–orbit shift and, unless the value is vertical, zero-point energy. A member may never have been made. Each ion has the lowest form that any start reached. Other isomers weren't searched for, and may lie lower. The check that follows covers only the members that are marked as within it. On 16 measured thresholds of dissociative ionisation (of halomethanes, three hydrides and three carbonyls), ωB97M-V is off by a mean of 0.25 eV (2.1%), which passes the limit of 3% that was set beforehand, as do its trends."], "members": [{"member": "e⁻ + Hf(NH2)(NMe2) → Hf(NMe2)⁺ + NH2 + 2 e⁻", "note": "In the reference determinant of CCSD(T), Hf(NMe2)⁺ is a mixture of spins (⟨S²⟩ is 0.42, against 0.00 for a pure singlet), which makes CCSD(T) less sure.", "ωB97M-V": 10.31, "PBE0-D3(BJ)": 10.23, "r²SCAN-D4": 10.05, "B2GP-PLYP-D3(BJ)": 10.26, "CCSD(T)": 10.4}, {"member": "e⁻ + Hf(NH2)2(NMe2) → Hf(NH2)(NMe2)⁺ + NH2 + 2 e⁻", "ωB97M-V": 10.37, "PBE0-D3(BJ)": 10.22, "r²SCAN-D4": 10.27, "B2GP-PLYP-D3(BJ)": 10.25, "CCSD(T)": 10.37}, {"member": "e⁻ + Hf(NH2)3(NMe2) → Hf(NH2)2(NMe2)⁺ + NH2 + 2 e⁻", "ωB97M-V": 10.19, "PBE0-D3(BJ)": 10.0, "r²SCAN-D4": 9.98, "B2GP-PLYP-D3(BJ)": 10.13, "CCSD(T)": 10.18}], "agreement": {"margin": 0.05, "all methods": {"on_each_member's_sign": {"agree": 3, "disagree": 0}, "on_each_pair's_order": {"agree": 2, "disagree": 0, "too_close_to_tell": 1}}, "PBE0-D3(BJ) against ωB97M-V": {"on_each_member's_sign": {"agree": 3, "disagree": 0}, "on_each_pair's_order": {"agree": 2, "disagree": 0, "too_close_to_tell": 1}, "mean_difference": -0.14, "mean_absolute_difference_as_percent_of_the_mean_size": 1.4, "mean_absolute_difference_in_changes_between_members_as_percent_of_their_mean_size": 61.1}, "r²SCAN-D4 against ωB97M-V": {"on_each_member's_sign": {"agree": 3, "disagree": 0}, "on_each_pair's_order": {"agree": 3, "disagree": 0}, "mean_difference": -0.19, "mean_absolute_difference_as_percent_of_the_mean_size": 1.8, "mean_absolute_difference_in_changes_between_members_as_percent_of_their_mean_size": 88.9}, "B2GP-PLYP-D3(BJ) against ωB97M-V": {"on_each_member's_sign": {"agree": 3, "disagree": 0}, "on_each_pair's_order": {"agree": 2, "disagree": 0, "too_close_to_tell": 1}, "mean_difference": -0.0767, "mean_absolute_difference_as_percent_of_the_mean_size": 0.7, "mean_absolute_difference_in_changes_between_members_as_percent_of_their_mean_size": 38.9}, "CCSD(T) against ωB97M-V": {"on_each_member's_sign": {"agree": 3, "disagree": 0}, "on_each_pair's_order": {"agree": 2, "disagree": 0, "too_close_to_tell": 1}, "mean_difference": 0.0267, "mean_absolute_difference_as_percent_of_the_mean_size": 0.3, "mean_absolute_difference_in_changes_between_members_as_percent_of_their_mean_size": 55.6}}}, {"quantity": "the threshold at 0 K of dissociative attachment, with the electron on what remains, in eV", "methods_and_checks": ["A threshold is the least energy that an electron has to bring for the parts at rest, with no barrier or resonance calculated, and a negative one means that the step gives out energy. Single points in PySCF, in a triple-zeta basis with diffuse functions (quadruple zeta for CCSD(T)), on ωB97X-D3(BJ) structures, with a shared spin–orbit shift and, unless the value is vertical, zero-point energy. A member may never have been made. Each ion has the lowest form that any start reached. Other isomers weren't searched for, and may lie lower. Thresholds of attachment aren't checked against measurements."], "members": [{"member": "e⁻ + Hf(NH2)2(NMe2) → Hf(NH2)(NMe2)⁻ + NH2", "ωB97M-V": 4.24, "PBE0-D3(BJ)": 4.18, "r²SCAN-D4": 4.23, "B2GP-PLYP-D3(BJ)": 4.25, "CCSD(T)": 4.11}, {"member": "e⁻ + Hf(NH2)3(NMe2) → Hf(NH2)2(NMe2)⁻ + NH2", "ωB97M-V": 4.42, "PBE0-D3(BJ)": 4.25, "r²SCAN-D4": 4.24, "B2GP-PLYP-D3(BJ)": 4.28, "CCSD(T)": 4.12}], "agreement": {"margin": 0.05, "all methods": {"on_each_member's_sign": {"agree": 2, "disagree": 0}, "on_each_pair's_order": {"agree": 0, "disagree": 0, "too_close_to_tell": 1}}, "PBE0-D3(BJ) against ωB97M-V": {"on_each_member's_sign": {"agree": 2, "disagree": 0}, "on_each_pair's_order": {"agree": 1, "disagree": 0}, "mean_difference": -0.115, "mean_absolute_difference_as_percent_of_the_mean_size": 2.7, "mean_absolute_difference_in_changes_between_members_as_percent_of_their_mean_size": 61.1}, "r²SCAN-D4 against ωB97M-V": {"on_each_member's_sign": {"agree": 2, "disagree": 0}, "on_each_pair's_order": {"agree": 0, "disagree": 0, "too_close_to_tell": 1}, "mean_difference": -0.095, "mean_absolute_difference_as_percent_of_the_mean_size": 2.2, "mean_absolute_difference_in_changes_between_members_as_percent_of_their_mean_size": 94.4}, "B2GP-PLYP-D3(BJ) against ωB97M-V": {"on_each_member's_sign": {"agree": 2, "disagree": 0}, "on_each_pair's_order": {"agree": 0, "disagree": 0, "too_close_to_tell": 1}, "mean_difference": -0.065, "mean_absolute_difference_as_percent_of_the_mean_size": 1.7, "mean_absolute_difference_in_changes_between_members_as_percent_of_their_mean_size": 83.3}, "CCSD(T) against ωB97M-V": {"on_each_member's_sign": {"agree": 2, "disagree": 0}, "on_each_pair's_order": {"agree": 0, "disagree": 0, "too_close_to_tell": 1}, "mean_difference": -0.215, "mean_absolute_difference_as_percent_of_the_mean_size": 5.0, "mean_absolute_difference_in_changes_between_members_as_percent_of_their_mean_size": 94.4}}}]}